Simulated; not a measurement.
{"formula": "Zn3In4", "space_group": "P6/mmm", "property": "Bader charges", "method": {"name": "r²SCAN, with Bader's analysis of the density", "program": "our DFT code", "known_error": "In our tests on over 100 crystals, our DFT code's and VASP's mean charges of an element differed by 0.01 e in the median, and by about 0.3 e at most, in perchlorates, where our DFT code's match a calculation with all the electrons."}, "notes": ["A Bader charge is not an oxidation state: in a salt it's usually smaller, and in an alloy it also counts how the atoms share the space.", "Our own script averages the atoms' charges, and gives any maximum of the density on a bond between two like atoms of a non-metal or metalloid to those atoms.", "Electrons between the atoms, as in an electride, count as an atom's unless the density has a maximum there."], "structure": {"cell": {"a": 5.168, "c": 6.512}, "sites": [["Zn", "3f", 0.5, 0, 0], ["In", "2d", "1/3", "2/3", 0.5], ["In", "2e", 0, 0, 0.2483]], "relaxed_in": "r²SCAN", "starting_structure": "a calculated one from the Alexandria database"}, "values": {"mean_charges_e": {"Zn": -0.08, "In": 0.06}, "mean_basin_volumes_Å3": {"Zn": 17.5, "In": 24.5}}, "ground_state": {"method": "r²SCAN", "program": "our DFT code", "energy_above_hull_meV_per_atom": 76, "magnetic_order": "none"}, "run_times": {"this_property": ["Our DFT code, r²SCAN single point with Bader charges (7 atoms, 800 k-points): 16 s on 4 vCPUs (AMD EPYC)."]}}